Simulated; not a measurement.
{"formula": "MnZrV2O6", "space_group": "P1", "property": "Bader charges", "method": {"name": "r²SCAN+U (U = 1.7 eV on Mn and 1 eV on V), with Bader's analysis of the density", "program": "our DFT code", "known_error": "In our tests on over 100 crystals, our DFT code's and VASP's mean charges of an element differed by 0.01 e in the median, and by about 0.3 e at most, in perchlorates, where our DFT code's match a calculation with all the electrons."}, "notes": ["A Bader charge is not an oxidation state: in a salt it's usually smaller, and in an alloy it also counts how the atoms share the space.", "Our own script averages the atoms' charges, and gives any maximum of the density on a bond between two like atoms of a non-metal or metalloid to those atoms.", "The remaining notes are on the crystal's structure and ground state.", "In our tests on oxides, the gap in r²SCAN with a U missed measured ones by 0.5 eV on average, and was about as often too wide as too narrow.", "r²SCAN+U can choose the wrong magnetic order, or give one to a crystal that really has none."], "structure": {"cell": {"a": 5.226, "b": 5.243, "c": 5.515, "alpha": 89.34, "beta": 117.98, "gamma": 119.82}, "sites": [["Mn", "1a", 0, 0, 0], ["Zr", "1a", 0.9984, 0.4945, 0.4847], ["V", "1a", 0.576, 0.2864, 0.8586], ["V", "1a", 0.5754, 0.7887, 0.356], ["O", "1a", 0.069, 0.4101, 0.1448], ["O", "1a", 0.0877, 0.1742, 0.6431], ["O", "1a", 0.4684, 0.8943, 0.6377], ["O", "1a", 0.4918, 0.0703, 0.1499], ["O", "1a", 0.7345, 0.5561, 0.6367], ["O", "1a", 0.7364, 0.6625, 0.1548]], "relaxed_in": "r²SCAN+U (U = 1.7 eV on Mn and 1 eV on V)", "starting_structure": "a calculated one from the Alexandria database"}, "values": {"mean_charges_e": {"Mn": 1.54, "Zr": 2.62, "V": 1.95, "O": -1.34}, "mean_basin_volumes_Å3": {"Mn": 10.1, "Zr": 10.4, "V": 8.0, "O": 12.4}}, "ground_state": {"method": "r²SCAN+U", "program": "our DFT code", "energy_above_hull_meV_per_atom": 82, "magnetic_order": "ferrimagnetic"}, "run_times": {"this_property": ["Our DFT code, r²SCAN+U single point with Bader charges (10 atoms, 7×7×7 k-mesh, spin-polarised): 56 s on 16 vCPUs (AMD EPYC)."]}}